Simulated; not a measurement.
{"material": "amorphous SiO₂/largely crystalline HfO₂ with an oxide layer of 50% Dy and 50% La, at 3.6×10¹⁴ cations/cm²", "family": "thinner and thicker dipole layers between amorphous silica and largely crystalline hafnia", "design": {"dopant": "La", "codopant": "Dy", "share": 50, "cations": 4}, "added_cations_1e14_per_cm2": {"Dy": 1.81, "La": 1.81}, "method": "Learned potentials made this structure. NEP89 quenched the two films, and PET-MAD relaxed them, and then, with every mass set to 25 u, melted the middle of the stack at 5000 K, held it at 3200 K for 4.5 ps, cooled it to 1400 K in 9 ps and then to 100 K, and relaxed it. r²SCAN in our DFT code at 500 eV (PAW, Γ point, dipole correction) then relaxed it for up to 12 steps, towards 0.12 eV/Å. Atoms tagged 0 stayed where the potentials put them, and those tagged 2 moved as one body. The undoped stacks' and crystalline oxides' values were calculated beforehand in our DFT code, with the same PAW files. A threshold shift is the vacuum step of a blank, which is the same stack with a layer of HfO₂, less this stack's. The learned potential is poor for open 4f shells, so it melted Y in place of Dy, and only the DFT relaxation tells the two apart. There Dy is trivalent, with its 4f electrons held in the core, so their levels are left out of the gap. The blank's layer has as many cations as this one. What HSE06 adds to the blank is taken from a blank with eight. No cell was tested for whether bonds still join the silica to the hafnia.", "check_against_measurements": "At this dose the method failed its check. With La, Al and Y, mean shifts from the blank were 0.165 V off, where predicting no shift gives 0.166, though the three came out in the measured order. From the stack with no layer, which wasn't the check's zero, they were 0.05 V off. The measured values were interpolated or scaled from other doses, and the other elements and quantities are unchecked at this one. Measured with Dy alone, in other stacks: about −0.25 V from a 1 nm cap, of which an unknown share reached the interface (Van Elshocht et al., Journal of Vacuum Science and Technology B 27, 209, 2009). Measured with La alone, in other stacks: −55 mV for each 10¹⁴/cm² (Suarez-Segovia et al., IEEE Electron Device Letters), and −0.35 V from a cap of unknown dose (Sato et al., VLSI Symposium 2008).", "limits": "There is no silicon channel, gate metal or fixed charge, and the layer was put at the interface by hand. The potentials have no explicit long-range electrostatics. PET-MAD's energies favour large dipoles more than r²SCAN's do, so it probably exaggerates differences between layers. The slab's free faces can set its gap. The melt's height is fixed by an assumed volume for each oxide, which the added thickness mostly repeats.", "note": "This is one small glass. Its step scatters from glass to glass by 0.6 to 1.2 V, depending on the layer, so only the mean of many is a prediction. A state's shares are as our DFT code divides it among the atoms, and another division would give other shares.", "caution": "Some of these results are doubtful; see the notes after them.", "zero_of_the_shifts": "The blank only adds HfO₂ to HfO₂, which should shift nothing, yet its vacuum step lies 0.21 ± 0.05 V from that of the stack with no layer, for an unknown cause. So the zero of these shifts is unsure by about that much, and those from the blank were mostly more negative than the measured ones.", "threshold_shift_of_all_cells_V": {"mean": -0.312, "standard_error": 0.072, "cells": 128, "mean_from_the_stack_with_no_layer": -0.099}, "r2SCAN": {"vacuum_step_hafnia_less_silica_eV": -0.049, "slab_gap_eV": 4.289, "highest_filled_state_shares": {"Si": 0.0, "O": 0.96, "Hf": 0.04, "Dy": 0.0, "La": 0.0}, "lowest_empty_state_shares": {"Si": 0.31, "O": 0.67, "Hf": 0.01, "Dy": 0.0, "La": 0.01}, "threshold_shift_V": -0.639, "largest_force_left_eV_per_angstrom": 0.053, "dopants": {"Dy": {"effective_coordination_number": 5.59, "oxygen_bond_angstrom": 2.251, "share_of_its_oxygens_on_Si": 0.17, "share_of_its_oxygens_on_Hf": 1.0}, "La": {"effective_coordination_number": 5.76, "oxygen_bond_angstrom": 2.453, "share_of_its_oxygens_on_Si": 0.54, "share_of_its_oxygens_on_Hf": 0.77}}, "Si_O_Si_bridges": 42, "oxygens_on_one_Si": 11, "O_O_bonds": 0}, "structure_from_the_learned_potentials": {"cell_angstrom": [10.5, 10.5, 28.0], "elements": "Si O O O O O O O O O Si O Si O O Si Si Si O O O O Si O O O O O Si O O Si O O O Si Si O O O O O O O O Si O Si O O Si Si Si O Si Si Si Si O O Si O O Si O O O Si O O Si O O O Hf Hf Hf O O Hf Hf O O O O Hf O O O Hf O O Hf O O O Hf O O Hf Hf Hf O Hf O O O O Hf O Hf O O O Hf Hf O O O O Hf O Hf O Hf O O O O Hf O O O O O O O Hf O O O O Hf Hf O O Dy O O La O O Dy La", "tags": "1011111110001011000010010010010011111100010010001011111110001100110001112112111111112222111212121212212112212222211121222121221212221121112112221111111111", "positions_angstrom": [[10.06, 6.757, 10.424], [1.604, 3.578, 8.86], [9.277, 1.284, 9.98], [1.127, 1.745, 11.526], [10.085, 6.782, 12.01], [7.934, 9.599, 10.065], [7.425, 10.057, 12.652], [6.241, 5.062, 10.554], [5.439, 9.422, 10.892], [5.848, 6.997, 9.223], [1.526, 3.075, 7.327], [8.261, 9.441, 5.595], [10.007, 1.921, 11.286], [1.726, 1.472, 7.261], [8.625, 6.578, 14.143], [10.121, 6.911, 13.667], [8.939, 3.014, 6.242], [4.393, 4.19, 7.269], [9.164, 0.213, 7.719], [5.529, 4.785, 6.21], [3.428, 0.561, 10.581], [5.599, 0.946, 6.424], [9.341, 0.075, 6.101], [3.957, 0.254, 15.515], [7.541, 5.536, 7.78], [2.897, 3.779, 6.663], [0.508, 0.606, 17.102], [0.413, 10.182, 5.839], [8.28, 0.438, 9.039], [2.24, 7.193, 12.454], [4.138, 5.215, 8.501], [7.196, 8.347, 6.228], [10.067, 3.48, 10.845], [6.993, 7.565, 11.837], [1.179, 9.862, 10.93], [2.144, 0.499, 11.575], [1.497, 8.944, 9.631], [3.083, 4.993, 13.526], [1.435, 9.415, 8.079], [3.192, 10.084, 6.191], [8.231, 4.339, 5.538], [9.233, 1.466, 12.614], [5.116, 2.912, 7.964], [6.744, 0.899, 8.754], [8.374, 6.6, 10.05], [7.1, 5.345, 6.22], [7.702, 2.66, 7.265], [7.386, 6.855, 8.724], [3.066, 8.529, 9.872], [7.171, 6.848, 5.54], [0.842, 4.212, 10.154], [4.948, 5.76, 9.81], [2.631, 0.643, 14.668], [0.153, 5.55, 9.576], [4.175, 9.747, 9.953], [8.143, 0.708, 13.627], [6.98, 9.195, 11.353], [1.708, 10.411, 6.823], [7.702, 8.119, 7.757], [9.097, 1.572, 5.45], [7.291, 5.986, 11.418], [3.558, 4.443, 16.384], [4.488, 10.1, 8.42], [6.295, 1.896, 7.562], [0.186, 8.001, 9.675], [2.744, 0.278, 13.062], [5.653, 8.899, 6.245], [4.717, 10.113, 6.811], [10.487, 3.394, 6.753], [1.86, 4.65, 11.304], [2.784, 5.731, 12.106], [3.996, 6.01, 11.046], [4.581, 5.975, 22.55], [0.984, 6.048, 18.856], [5.033, 5.838, 17.04], [6.02, 9.478, 21.023], [10.18, 9.483, 16.092], [2.597, 2.252, 14.921], [10.495, 3.26, 14.757], [7.354, 0.804, 18.453], [2.399, 7.783, 18.338], [6.082, 0.701, 16.927], [6.239, 2.52, 18.983], [6.164, 5.765, 18.8], [2.139, 5.977, 22.499], [0.769, 2.478, 21.018], [9.831, 9.477, 22.55], [4.905, 0.728, 20.732], [3.507, 5.936, 18.525], [7.15, 7.554, 15.161], [8.584, 2.354, 18.147], [10.154, 7.728, 20.735], [5.074, 9.437, 16.766], [4.906, 7.726, 20.736], [3.797, 7.597, 16.61], [10.155, 4.228, 20.734], [2.02, 0.652, 18.454], [2.139, 2.478, 22.491], [8.91, 7.701, 16.514], [8.685, 4.226, 22.127], [6.022, 2.477, 21.028], [7.486, 4.178, 18.368], [9.831, 5.977, 22.55], [7.811, 8.011, 18.449], [3.427, 9.679, 18.06], [4.905, 4.226, 20.736], [2.181, 0.725, 20.536], [7.239, 1.906, 14.205], [0.77, 5.978, 21.024], [2.139, 9.481, 22.496], [3.433, 4.225, 22.124], [7.39, 2.48, 22.506], [7.433, 4.223, 20.543], [6.269, 9.454, 18.9], [2.448, 4.191, 18.362], [10.172, 6.113, 17.262], [7.433, 0.733, 20.543], [6.193, 4.022, 16.813], [7.432, 7.727, 20.542], [4.58, 9.476, 22.547], [3.433, 0.726, 22.122], [8.898, 4.553, 16.745], [6.019, 5.976, 21.026], [1.518, 10.081, 15.14], [3.434, 7.726, 22.125], [7.39, 9.481, 22.496], [6.368, 7.697, 17.086], [2.183, 4.229, 20.537], [5.807, 8.938, 14.93], [8.684, 7.727, 22.126], [9.833, 2.476, 22.547], [10.154, 0.727, 20.732], [1.096, 9.364, 18.989], [1.084, 4.481, 16.855], [4.58, 2.475, 22.55], [0.993, 2.582, 18.88], [0.056, 8.353, 14.218], [1.783, 4.161, 14.88], [7.39, 5.978, 22.498], [1.022, 7.764, 16.795], [8.776, 6.199, 18.671], [2.182, 7.727, 20.541], [0.77, 9.477, 21.022], [8.685, 0.727, 22.126], [0.662, 5.91, 14.458], [7.963, 4.95, 12.352], [4.711, 2.392, 16.35], [8.72, 9.766, 17.915], [6.079, 5.968, 15.152], [8.075, 4.081, 14.455], [3.324, 2.29, 18.0], [8.897, 10.442, 14.88], [10.266, 2.636, 16.904], [2.442, 7.897, 14.577]]}, "structure_after_r2SCAN": {"cell_angstrom": [10.5, 10.5, 28.0], "elements": "Si O O O O O O O O O Si O Si O O Si Si Si O O O O Si O O O O O Si O O Si O O O Si Si O O O O O O O O Si O Si O O Si Si Si O Si Si Si Si O O Si O O Si O O O Si O O Si O O O Hf Hf Hf O O Hf Hf O O O O Hf O O O Hf O O Hf O O O Hf O O Hf Hf Hf O Hf O O O O Hf O Hf O O O Hf Hf O O O O Hf O Hf O Hf O O O O Hf O O O O O O O Hf O O O O Hf Hf O O Dy O O La O O Dy La", "tags": "1011111110001011000010010010010011111100010010001011111110001100110001112112111111112222111212121212212112212222211121222121221212221121112112221111111111", "positions_angstrom": [[10.045, 6.787, 10.382], [1.604, 3.578, 8.86], [9.265, 1.333, 9.931], [1.072, 1.869, 11.469], [9.992, 6.767, 11.955], [7.924, 9.605, 10.043], [7.372, 10.097, 12.604], [6.203, 5.069, 10.547], [5.397, 9.485, 10.877], [5.848, 6.997, 9.223], [1.526, 3.075, 7.327], [8.261, 9.441, 5.595], [9.946, 2.024, 11.234], [1.726, 1.472, 7.261], [8.483, 6.644, 14.057], [9.966, 7.01, 13.585], [8.939, 3.014, 6.242], [4.393, 4.19, 7.269], [9.164, 0.213, 7.719], [5.529, 4.785, 6.21], [3.379, 0.665, 10.464], [5.599, 0.946, 6.424], [9.341, 0.075, 6.101], [3.734, 0.389, 15.453], [7.541, 5.536, 7.78], [2.897, 3.779, 6.663], [0.429, 0.761, 16.844], [0.413, 10.182, 5.839], [8.28, 0.438, 9.039], [2.084, 7.317, 12.227], [4.138, 5.215, 8.501], [7.196, 8.347, 6.228], [9.999, 3.57, 10.744], [6.951, 7.6, 11.789], [1.129, 9.989, 10.87], [2.106, 0.638, 11.475], [1.462, 8.991, 9.644], [3.004, 5.238, 13.465], [1.435, 9.415, 8.079], [3.192, 10.084, 6.191], [8.231, 4.339, 5.538], [9.141, 1.554, 12.525], [5.116, 2.912, 7.964], [6.744, 0.899, 8.754], [8.361, 6.601, 10.027], [7.1, 5.345, 6.22], [7.702, 2.66, 7.265], [7.386, 6.855, 8.724], [3.03, 8.592, 9.902], [7.171, 6.848, 5.54], [0.815, 4.267, 10.106], [4.931, 5.78, 9.804], [2.495, 0.804, 14.507], [0.181, 5.625, 9.498], [4.132, 9.808, 9.948], [8.015, 0.84, 13.515], [6.939, 9.234, 11.314], [1.708, 10.411, 6.823], [7.702, 8.119, 7.757], [9.097, 1.572, 5.45], [7.266, 6.014, 11.381], [3.442, 4.554, 16.223], [4.488, 10.1, 8.42], [6.295, 1.896, 7.562], [0.137, 8.074, 9.686], [2.772, 0.42, 12.926], [5.653, 8.899, 6.245], [4.717, 10.113, 6.811], [10.487, 3.394, 6.753], [1.832, 4.7, 11.26], [2.706, 5.864, 12.006], [3.964, 6.103, 11.002], [4.398, 6.129, 22.281], [0.806, 6.223, 18.598], [4.858, 5.989, 16.792], [5.837, 9.632, 20.754], [10.06, 9.625, 15.911], [2.491, 2.411, 14.73], [10.39, 3.427, 14.54], [7.216, 0.958, 18.196], [2.237, 7.928, 18.107], [5.977, 0.822, 16.655], [6.057, 2.677, 18.683], [5.982, 5.884, 18.523], [1.956, 6.131, 22.23], [0.586, 2.632, 20.749], [9.649, 9.631, 22.281], [4.722, 0.882, 20.463], [3.341, 6.096, 18.296], [6.976, 7.742, 14.932], [8.424, 2.509, 17.878], [9.971, 7.882, 20.466], [4.936, 9.57, 16.596], [4.723, 7.88, 20.468], [3.649, 7.732, 16.369], [9.972, 4.382, 20.465], [1.898, 0.789, 18.211], [1.956, 2.632, 22.222], [8.764, 7.885, 16.307], [8.502, 4.38, 21.858], [5.84, 2.631, 20.759], [7.338, 4.332, 18.112], [9.649, 6.131, 22.281], [7.682, 8.172, 18.205], [3.294, 9.783, 17.889], [4.722, 4.38, 20.467], [1.998, 0.879, 20.267], [7.041, 2.016, 13.996], [0.587, 6.132, 20.755], [1.956, 9.635, 22.228], [3.25, 4.379, 21.855], [7.207, 2.634, 22.237], [7.25, 4.377, 20.274], [6.107, 9.606, 18.622], [2.312, 4.325, 18.144], [10.028, 6.267, 17.003], [7.25, 0.886, 20.274], [6.105, 4.167, 16.491], [7.249, 7.881, 20.273], [4.397, 9.63, 22.278], [3.25, 0.879, 21.852], [8.776, 4.693, 16.532], [5.836, 6.13, 20.757], [1.318, 10.257, 14.826], [3.251, 7.88, 21.856], [7.207, 9.634, 22.228], [6.232, 7.837, 16.847], [2.0, 4.383, 20.268], [5.599, 9.094, 14.715], [8.501, 7.88, 21.857], [9.65, 2.63, 22.278], [9.971, 0.88, 20.463], [0.922, 9.518, 18.719], [0.948, 4.609, 16.655], [4.398, 2.628, 22.281], [0.839, 2.723, 18.618], [-0.162, 8.503, 14.018], [1.644, 4.31, 14.716], [7.207, 6.132, 22.23], [0.889, 7.936, 16.544], [8.606, 6.345, 18.407], [1.999, 7.881, 20.272], [0.587, 9.631, 20.753], [8.502, 0.881, 21.857], [0.557, 6.106, 14.404], [7.955, 4.961, 12.272], [4.591, 2.512, 16.205], [8.594, 9.936, 17.73], [5.901, 6.158, 14.885], [7.73, 4.22, 14.405], [3.197, 2.429, 17.827], [8.744, 10.646, 14.802], [10.134, 2.762, 16.666], [2.303, 8.085, 14.352]]}, "notes_on_the_results": {"known_limit": "Where our DFT code holds a lanthanide's 4f shell in the core, it uses pslibrary's PAW files with an added f projector. That projector was set by agreement with VASP, so a repeat in VASP isn't wholly independent. "}, "run_times": ["melt and quench of 2 cells with the learned potential PET-MAD, 64 runs (154 atoms): 1,974 to 5,751 s each on 4 vCPUs (AMD EPYC, Intel Xeon).", "r²SCAN relaxation in our DFT code, 128 runs (154 atoms): 101 to 719 s each on 16 vCPUs (AMD EPYC, Intel Xeon).", "HSE06 single point in our DFT code, 4 runs (154 atoms): 476 to 935 s each on 16 vCPUs (AMD EPYC, Intel Xeon)."]}